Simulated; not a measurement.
{"formula": "Zr6NbIn5", "space_group": "Cmmm", "property": "optical response and colour of a metal", "method": {"name": "r²SCAN", "program": "dft", "known_error": "In our tests on 21 metals, its reflectance near 633 nm missed the measured one by 4 percentage points in the median, but by 19 to 28 in copper, TiN and AuAl₂, and in an earlier test by 38 in VN."}, "notes": ["The spectrum is that of independent particles, without local fields or spin–orbit coupling. The free electrons' damping isn't calculated, but taken as 0.1 eV. The transitions between bands are smeared by 0.1 eV, and their lifetimes, which would smooth peaks and dips, are left out.", "A reflectance is a flat surface's at normal incidence, and the colour is that of its mirror reflection in daylight. They and ε are means over polarisations. The film is free-standing and has that mean ε, and the sunlight is AM1.5G. The sphere is far smaller than the wavelength, and a value for a range is a mean over photon energy.", "The lowest plasmon is taken as the first energy at which ε₁ rises through zero with an ε₂ under 2, or under 5 if that zero is sharp. The strongest peak of energy loss can lie far higher. Over 8 eV ε₁ often grazes zero, so the plasmon can be many eV wide, and another zero could have counted. Its energy hasn't been tested against measurement."], "structure": {"cell": {"a": 4.506, "b": 13.87, "c": 8.351}, "sites": [["Zr", "4k", 0, 0, 0.2416], ["Zr", "8n", 0, 0.3343, 0.2417], ["Nb", "2b", 0.5, 0, 0], ["In", "2c", 0.5, 0, 0.5], ["In", "4i", 0, 0.1603, 0], ["In", "4j", 0, 0.1686, 0.5]], "relaxed_in": "r²SCAN", "starting_structure": "a calculated one from the Alexandria database"}, "values": {"unscreened_plasma_energy_of_free_electrons_eV": 2.62, "least_unscreened_plasma_energy_over_polarisations_eV": 2.26, "polarisation_of_plasmon_and_onset": "along a", "lowest_plasmon_eV": 14.61, "interband_onset_eV": null, "reflectance_percent": {"450 nm": 51, "550 nm": 53, "633 nm": 52, "650 nm": 53}, "permittivity_at_633_nm": {"ε1": 3.6, "ε2": 22}, "interband_ε2": {"0.5 eV": 69, "0.75 eV": 43, "1 eV": 33, "1.25 eV": 28, "1.5 eV": 26, "2 eV": 21, "3 eV": 16, "5 eV": 10}, "colour_CIELAB": {"L*": 78, "a*": -2, "b*": 2, "C*": 3}, "sunlight_absorbed_by_an_opaque_piece_percent": 44, "daylight_through_a_10_nm_film_percent": 21, "width_of_hyperbolic_range_eV": 0.0, "absorption_of_a_small_sphere_in_water_um2_per_um3": {"400 to 700 nm": 13, "700 to 1350 nm": 5.0}, "mean_interband_ε2_from_800_to_2500_nm": 37}, "ground_state": {"method": "r²SCAN", "program": "dft", "energy_above_hull_meV_per_atom": 32, "magnetic_order": "none"}, "notes_on_the_results": {"notes": ["The free electrons' plasma energy is 2.62 eV (2.8 along a, 2.7 along b and 2.3 along c). The plasmon is given for light polarised along a, where the crystal conducts best. That polarisation's ε₁ first rises through zero at 1.01 eV, but with an ε₂ of 33 that is too damped to count as a plasmon. The lowest zero that is sharp, or has little loss, is the plasmon at 14.61 eV.", "For light polarised along a, the ε₂ of the transitions between bands is already over 1 at 0.3 eV, the lowest energy that is looked at, so no onset is given. A clear window, in which it stays under 1 just above the plasmon, is looked for only where the plasmon lies under 5 eV.", "At 633 nm, depending on the polarisation, it reflects 51% along a, 55% along b and 52% along c, a contrast of 4 points.", "The absorption of a small sphere of it in water has no strong, clear peak between 0.5 and 5 eV, but rises to 50 μm² per μm³ by 5 eV. The sphere's plasmon needs ε₁ near −3.5 and a small ε₂.", "From 2.33 eV to 3.25 eV, ε₁ is negative for one polarisation and positive for another, and that is the widest of several such stretches. But to count as hyperbolic it has to be larger in size than ε₂ in both, and no such range is 0.05 eV wide. Within that stretch it comes nearest at 2.64 eV, where ε is 2.4 + 18i along a, 0.71 + 18i along b and −2.7 + 16i along c."]}, "run_times": {"this_property": ["r²SCAN single point with independent-particle optics (12 atoms, 240 k-points, 60-point k-mesh for the optics, 186 bands, k·p interpolation between the k-points): 1.7 min on 4 vCPUs (AMD EPYC)."]}}